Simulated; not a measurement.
{"material": "Bi(0001) on MoSi₂(101) (molybdenum disilicide structure)", "family": "metal films on silicides and a germanide", "design": {"metal": "Bi(0001)", "substrate": "MoSi2(101)"}, "interface": "Bi(0001) on MoSi₂(101) (molybdenum disilicide structure)", "metal_structure": "α-arsenic", "model": "A clean film on a clean face, at 0 K. It is strained to a common cell with at least six of its atoms to a layer, and never to a smaller one or a multiple of that, even where the two lattices match, so it usually meets the face at many different sites. The work of adhesion is the work to part them, or twice the metal's surface energy if that is less. The contact angle follows from it by the Young–Dupré equation.", "method": "r²SCAN+rVV10 with PAW at 450 eV, in the DFT code. The learned potential PET-MAD searched for the face's reconstruction and the film's placing, and DFT relaxed the lowest that it found, with the ceramic's lower half held and the film's outer layers rigid. There is no dipole correction. Each material's crystal and surface energy, and an insulator's band edges, were calculated once beforehand, and aren't among this design's timed runs.", "check_against_measurements": {"summary": "No measurement of wetting was found for these crystals, so the values are unchecked. On insulating oxides and halides, the same method's changes were 0.73 J/m² off, against 0.84 for predicting none.", "properties": {}}, "warnings": ["There is no spin–orbit coupling, which weakens the bonds of metallic bismuth, and lowers the conduction edge of a compound of lead or bismuth."], "caution": "Some of these results are doubtful; see the notes after them.", "work_of_adhesion_J_per_m2": 0.62, "work_to_part_J_per_m2": 0.97, "work_to_part_before_sides_relax_J_per_m2": 1.33, "work_to_part_by_PET_MAD_J_per_m2": 0.66, "contact_angle_degrees": 0, "metal_surface_energy_J_per_m2": 0.31, "ceramic_surface_energy_mean_of_both_faces_J_per_m2": 2.61, "first_layer_above_highest_ceramic_atom_angstrom": 2.1, "first_layer_to_nearest_ceramic_atom": {"Bi–Si": {"least_angstrom": 2.71, "mean_angstrom": 2.96}, "Bi–Mo": {"least_angstrom": 3.03, "mean_angstrom": 3.23}}, "in_the_top_angstrom_of_a_cell_of_the_bare_face": "1 Si and 1 Mo", "area_angstrom2": 107.9, "film_principal_strains": [0.0182, -0.0018], "angle_as_laid_between_film_shortest_in_plane_bond_and_face_shortest_repeat_degrees": 8.8, "k_mesh": [6, 1, 1], "crystals": ["MoSi₂ is indexed in I4/mmm, with a = 3.197 Å, c = 7.811 Å, as DFT relaxed it. It started from the Crystallography Open Database's entry 1010282, which PET-MAD relaxed first.", "Bi is indexed in R-3m, with a = 4.521 Å, c = 12.034 Å, as DFT relaxed it. It started from the Crystallography Open Database's entry 9009658, which PET-MAD relaxed first."], "structure_relaxed_by_PET_MAD": {"cell_angstrom": [[-3.38, 2.989, 0.0], [-15.819, -17.937, 0.0], [0.0, 0.0, 30.632]], "elements": ["Si", "Si", "Si", "Si", "Si", "Si", "Si", "Si", "Mo", "Mo", "Mo", "Mo", "Mo", "Mo", "Mo", "Mo", "Si", "Si", "Si", "Si", "Si", "Si", "Si", "Si", "Si", "Si", "Si", "Si", "Si", "Si", "Si", "Si", "Mo", "Mo", "Mo", "Mo", "Mo", "Mo", "Mo", "Mo", "Si", "Si", "Si", "Si", "Si", "Si", "Si", "Si", "Si", "Si", "Si", "Si", "Si", "Si", "Si", "Si", "Mo", "Mo", "Mo", "Mo", "Mo", "Mo", "Mo", "Mo", "Si", "Si", "Si", "Si", "Si", "Si", "Si", "Si", "Bi", "Bi", "Bi", "Bi", "Bi", "Bi", "Bi", "Bi", "Bi", "Bi", "Bi", "Bi", "Bi", "Bi", "Bi", "Bi", "Bi", "Bi", "Bi", "Bi", "Bi", "Bi", "Bi", "Bi", "Bi", "Bi", "Bi", "Bi", "Bi", "Bi", "Bi", "Bi", "Bi", "Bi", "Bi", "Bi"], "positions_angstrom": [[-17.978, -13.7, 5.5], [-13.466, -13.7, 5.5], [-11.201, -7.721, 5.5], [-12.334, -10.71, 5.5], [-10.069, -4.731, 5.5], [-5.556, -4.731, 5.5], [-3.292, 1.248, 5.5], [-4.424, -1.742, 5.5], [-15.76, -12.832, 6.389], [-14.628, -9.842, 6.389], [-8.983, -6.853, 6.389], [-10.115, -9.842, 6.389], [-7.851, -3.863, 6.389], [-6.719, -0.874, 6.389], [-16.892, -15.821, 6.389], [-2.206, -0.874, 6.389], [-14.681, -14.95, 7.295], [-13.549, -11.96, 7.295], [-11.284, -5.981, 7.295], [-12.416, -8.97, 7.295], [-6.771, -5.981, 7.295], [-5.639, -2.992, 7.295], [-19.194, -14.95, 7.295], [-4.507, -0.002, 7.295], [-16.929, -14.098, 8.276], [-15.797, -11.108, 8.276], [-10.152, -8.119, 8.276], [-11.284, -11.108, 8.276], [-9.02, -5.129, 8.276], [-7.888, -2.14, 8.276], [-2.243, 0.85, 8.276], [-3.375, -2.14, 8.276], [-14.67, -13.244, 9.281], [-13.538, -10.255, 9.281], [-7.893, -7.266, 9.281], [-12.406, -7.266, 9.281], [-6.761, -4.276, 9.281], [-5.628, -1.287, 9.281], [-15.802, -16.234, 9.281], [-4.496, 1.703, 9.281], [-16.93, -12.377, 10.28], [-12.42, -12.386, 10.299], [-10.164, -6.404, 10.277], [-11.301, -9.405, 10.296], [-9.021, -3.417, 10.291], [-4.521, -3.423, 10.294], [-18.073, -15.367, 10.264], [-3.398, -0.434, 10.268], [-15.782, -14.523, 11.223], [-14.654, -11.544, 11.246], [-9.023, -8.54, 11.215], [-13.52, -8.558, 11.28], [-7.879, -5.574, 11.232], [-6.739, -2.567, 11.272], [-1.13, 0.424, 11.187], [-5.632, 0.426, 11.242], [-14.708, -16.673, 12.185], [-13.558, -13.676, 12.182], [-11.288, -7.656, 12.205], [-12.419, -10.681, 12.252], [-6.781, -7.7, 12.187], [-5.646, -4.717, 12.25], [-3.397, 1.313, 12.16], [-4.514, -1.684, 12.212], [-15.846, -12.806, 13.052], [-11.36, -12.857, 13.061], [-9.038, -6.836, 13.045], [-10.187, -9.758, 13.049], [-7.956, -3.875, 13.037], [-3.444, -3.796, 13.084], [-16.964, -15.784, 12.975], [-2.306, -0.789, 13.023], [-25.251, -20.008, 15.232], [-20.607, -18.708, 15.161], [-19.202, -15.041, 14.74], [-16.37, -12.406, 15.699], [-15.564, -7.737, 15.293], [-27.045, -24.199, 15.038], [-24.606, -22.682, 16.702], [-23.284, -18.242, 16.803], [-17.935, -16.931, 16.835], [-18.996, -11.958, 17.297], [-14.736, -10.18, 17.012], [-29.644, -23.658, 16.867], [-27.743, -22.021, 19.508], [-23.417, -20.526, 19.508], [-22.47, -16.042, 19.508], [-18.144, -14.547, 19.508], [-17.198, -10.063, 19.508], [-12.871, -8.568, 19.508], [-25.986, -20.028, 21.12], [-21.659, -18.533, 21.12], [-20.713, -14.049, 21.12], [-16.386, -12.554, 21.12], [-15.44, -8.07, 21.12], [-26.932, -24.512, 21.12], [-25.174, -22.519, 23.519], [-24.228, -18.035, 23.519], [-19.902, -16.54, 23.519], [-18.955, -12.056, 23.519], [-14.628, -10.561, 23.519], [-29.501, -24.014, 23.519], [-27.743, -22.021, 25.132], [-23.417, -20.526, 25.132], [-22.47, -16.042, 25.132], [-18.144, -14.547, 25.132], [-17.198, -10.063, 25.132], [-12.871, -8.568, 25.132]]}, "structure_relaxed_by_DFT": {"cell_angstrom": [[-3.38, 2.989, 0.0], [-15.819, -17.937, 0.0], [0.0, 0.0, 30.632]], "elements": ["Si", "Si", "Si", "Si", "Si", "Si", "Si", "Si", "Mo", "Mo", "Mo", "Mo", "Mo", "Mo", "Mo", "Mo", "Si", "Si", "Si", "Si", "Si", "Si", "Si", "Si", "Si", "Si", "Si", "Si", "Si", "Si", "Si", "Si", "Mo", "Mo", "Mo", "Mo", "Mo", "Mo", "Mo", "Mo", "Si", "Si", "Si", "Si", "Si", "Si", "Si", "Si", "Si", "Si", "Si", "Si", "Si", "Si", "Si", "Si", "Mo", "Mo", "Mo", "Mo", "Mo", "Mo", "Mo", "Mo", "Si", "Si", "Si", "Si", "Si", "Si", "Si", "Si", "Bi", "Bi", "Bi", "Bi", "Bi", "Bi", "Bi", "Bi", "Bi", "Bi", "Bi", "Bi", "Bi", "Bi", "Bi", "Bi", "Bi", "Bi", "Bi", "Bi", "Bi", "Bi", "Bi", "Bi", "Bi", "Bi", "Bi", "Bi", "Bi", "Bi", "Bi", "Bi", "Bi", "Bi", "Bi", "Bi"], "positions_angstrom": [[-17.978, -13.7, 5.5], [-13.466, -13.7, 5.5], [-11.201, -7.721, 5.5], [-12.334, -10.71, 5.5], [-10.069, -4.731, 5.5], [-5.556, -4.731, 5.5], [-3.292, 1.248, 5.5], [-4.424, -1.742, 5.5], [-15.76, -12.832, 6.389], [-14.628, -9.842, 6.389], [-8.983, -6.853, 6.389], [-10.115, -9.842, 6.389], [-7.851, -3.863, 6.389], [-6.719, -0.874, 6.389], [-16.892, -15.821, 6.389], [-2.206, -0.874, 6.389], [-14.681, -14.95, 7.295], [-13.549, -11.96, 7.295], [-11.284, -5.981, 7.295], [-12.416, -8.97, 7.295], [-6.771, -5.981, 7.295], [-5.639, -2.992, 7.295], [-19.194, -14.95, 7.295], [-4.507, -0.002, 7.295], [-16.929, -14.098, 8.276], [-15.797, -11.108, 8.276], [-10.152, -8.119, 8.276], [-11.284, -11.108, 8.276], [-9.02, -5.129, 8.276], [-7.888, -2.14, 8.276], [-2.243, 0.85, 8.276], [-3.375, -2.14, 8.276], [-14.67, -13.244, 9.281], [-13.538, -10.255, 9.281], [-7.893, -7.266, 9.281], [-12.406, -7.266, 9.281], [-6.761, -4.276, 9.281], [-5.628, -1.287, 9.281], [-15.802, -16.234, 9.281], [-4.496, 1.703, 9.281], [-16.929, -12.384, 10.274], [-12.414, -12.386, 10.296], [-10.164, -6.408, 10.278], [-11.295, -9.403, 10.294], [-9.021, -3.415, 10.285], [-4.52, -3.418, 10.292], [-18.072, -15.372, 10.268], [-3.392, -0.435, 10.268], [-15.787, -14.531, 11.218], [-14.653, -11.546, 11.233], [-9.03, -8.53, 11.219], [-13.523, -8.553, 11.283], [-7.893, -5.577, 11.22], [-6.747, -2.561, 11.268], [-1.135, 0.422, 11.194], [-5.64, 0.422, 11.246], [-14.714, -16.673, 12.178], [-13.575, -13.676, 12.174], [-11.302, -7.646, 12.199], [-12.432, -10.678, 12.24], [-6.799, -7.694, 12.172], [-5.671, -4.709, 12.23], [-3.41, 1.31, 12.153], [-4.537, -1.677, 12.204], [-15.855, -12.812, 13.035], [-11.391, -12.875, 13.059], [-9.041, -6.814, 13.074], [-10.204, -9.746, 13.048], [-7.998, -3.868, 13.02], [-3.489, -3.784, 13.082], [-16.978, -15.781, 12.984], [-2.336, -0.8, 13.018], [-25.399, -19.956, 15.227], [-20.87, -18.568, 15.203], [-19.286, -15.044, 14.735], [-16.458, -12.382, 15.646], [-15.681, -7.695, 15.276], [-27.145, -24.168, 15.023], [-24.716, -22.624, 16.665], [-23.546, -18.115, 16.837], [-17.949, -16.929, 16.859], [-19.045, -11.903, 17.248], [-14.84, -10.147, 16.958], [-29.749, -23.639, 16.833], [-27.744, -21.998, 19.418], [-23.417, -20.503, 19.418], [-22.471, -16.019, 19.418], [-18.144, -14.524, 19.418], [-17.198, -10.04, 19.418], [-12.871, -8.545, 19.418], [-25.986, -20.005, 21.03], [-21.66, -18.51, 21.03], [-20.713, -14.026, 21.03], [-16.387, -12.531, 21.03], [-15.44, -8.047, 21.03], [-26.932, -24.489, 21.03], [-25.175, -22.496, 23.429], [-24.228, -18.012, 23.429], [-19.902, -16.517, 23.429], [-18.956, -12.033, 23.429], [-14.629, -10.538, 23.429], [-29.502, -23.991, 23.429], [-27.744, -21.998, 25.042], [-23.417, -20.503, 25.042], [-22.471, -16.019, 25.042], [-18.144, -14.524, 25.042], [-17.198, -10.04, 25.042], [-12.871, -8.545, 25.042]]}, "work_of_adhesion_is_capped": "The calculated work to part is larger than the metal's own work of cohesion, so the work of adhesion is the latter. The work to part is the interface's, and a margin of under about 0.1 J/m² doesn't settle which would break first.", "notes_on_the_results": {"warnings": ["The first layer's atoms have moved sideways against one another by 0.8 Å in rms, so that layer has turned or rearranged under the rest of the film, and the results are for that structure. In PET-MAD this placing takes 0.66 J/m² to part, against a median of 0.66 for all 16."]}, "run_times": ["search of a film's placings with PET-MAD (108 atoms): 89 s on 16 vCPUs (AMD EPYC).", "r²SCAN+rVV10 relaxation of a slab, 5 runs (36 to 108 atoms): 36 to 481 s each on 16 vCPUs (AMD EPYC, Intel Xeon)."]}